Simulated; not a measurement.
{"formula": "Cs4PaNp3S12", "space_group": "Im-3m", "property": "electric field gradients and quadrupole couplings", "method": {"name": "r²SCAN+rVV10", "program": "dft", "known_error": "In our tests on 74 crystals, none a known magnet or with a U, 83 quadrupole couplings lay typically 10% from the measured ones, but small ones can be far off, and in four salts with nearly degenerate d orbitals Fe's Mössbauer splittings were mostly 1.6 to 3 times too large."}, "notes": ["The gradients are for atoms at rest. Vzz is the tensor's principal value of largest size. A coupling is the size of eQVzz/h, for the isotope's tabulated quadrupole moment Q (Stone, IAEA, INDC(NDS)-0833, 2021). A site's number counts its element's sites in the structure's order.", "Spin–orbit coupling is left out, which can move the gradients at and beside Pa and Np. In our tests it moved some heavy elements' by next to nothing, and Bi's in Bi₂Se₃ by over half.", "The remaining notes are on the crystal's structure and ground state.", "Few compounds of Pa have been made, so a missing competing phase is likelier than usual.", "A partly filled 5f shell has several states in r²SCAN, and a calculation can end in one that is up to 0.1 eV per atom above the lowest, with another gap and another ranking of the magnetic orders.", "The ground state's moments on neptunium are the spins alone, without the orbital moments that spin–orbit coupling brings. The real moments on neptunium, and their order, may be quite different, or they may vanish.", "r²SCAN puts the filled 5f levels of protactinium and neptunium too high and the empty ones too low, which can close a gap, and then makes its magnetic order unreliable.", "r²SCAN+rVV10 can give a metal moments that are too large, or that the real one lacks, and can choose the wrong order."], "caution": "Some of these results are doubtful; see the notes after them.", "values": {"sites": {"Cs": {"Vzz_1e21_V_per_m2": 0.3, "asymmetry": 0.3, "isotope": "133Cs", "quadrupole_coupling_size_MHz": 0.025, "highest_NQR_line_MHz": 0.005}, "Pa": {"Vzz_1e21_V_per_m2": null}, "Np": {"Vzz_1e21_V_per_m2": null}, "S1": {"Vzz_1e21_V_per_m2": -0.82, "asymmetry": 0.0, "Vzz_axis": "along ⟨100⟩", "isotope": "33S", "quadrupole_coupling_size_MHz": 1.37, "highest_NQR_line_MHz": 0.684}, "S2": {"Vzz_1e21_V_per_m2": -0.98, "asymmetry": 0.0, "Vzz_axis": "along ⟨100⟩ (along its bonds to Np and Pa)", "isotope": "33S", "quadrupole_coupling_size_MHz": 1.64, "highest_NQR_line_MHz": 0.82}}}, "structure": {"cell": {"a": 10.454}, "sites": [["Cs", "8c", 0.25, 0.25, 0.25], ["Pa", "2a", 0, 0, 0], ["Np", "6b", 0, 0.5, 0.5], ["S", "12d", 0.25, 0, 0.5], ["S", "12e", 0.2507, 0, 0]], "relaxed_in": "r²SCAN+rVV10", "starting_structure": "a calculated one from the Alexandria database"}, "ground_state": {"method": "r²SCAN+rVV10", "program": "dft", "energy_above_hull_meV_per_atom": 56, "magnetic_order": "ferromagnetic"}, "notes_on_the_results": {"notes": ["In 10²¹ V/m², Vzz comes out as −9.65 (asymmetry 0.00) at Pa and −10.0 (asymmetry 0.00) at Np. That isn't given as a value, since the f shell may be partly filled, and this calculation can't be relied on for which of its orbitals are filled.", "By Löwdin's projections, S1's p orbital along the axis of Vzz holds 1.41 electrons, and the two across it 1.49 each on average; S2's p orbital along the axis of Vzz holds 1.43 electrons, and the two across it 1.52 each on average. These counts move charge from anions to cations, so they compare only between sites with like neighbours, and to about 0.03 electron. In our tests an imbalance of under 0.2 electron followed the gradient poorly.", "At Cs, a coarser mesh of k-points may change the gradient by up to a quarter, or by 0.04 × 10²¹ V/m² where it is small.", "The gradients are those of the magnetic state, whose order, uneven filling of the orbitals or slight distortion can give a site a gradient or an asymmetry that the structure's symmetry forbids. Where it makes a site's atoms differ, the largest is given. Vzz runs from −0.82 to +0.24 at S1, from −0.98 to +0.10 at S2 and from −10.00 to +4.08 at Np. An NQR line leaves out the hyperfine field of that order, which would split it.", "The remaining notes are on the crystal's structure and ground state.", "A distortion to a lower symmetry shifts atoms by up to 0.06 Å, which is averaged out in the structure that is given.", "Spin–orbit coupling takes the ground state's density of states at the Fermi level from 0.21 to 0.30 per eV per atom."]}, "run_times": {"this_property": ["r²SCAN+rVV10 single point with electric field gradients, 2 runs (20 atoms, spin-polarised): 63 s (192 k-points) and 2.0 min (7×7×7 k-mesh) on 16 vCPUs.", "r²SCAN+rVV10 single point (20 atoms, 192 k-points, spin-polarised): 69 s on 16 vCPUs (AMD EPYC).", "Together these used 68 vCPU-minutes."]}}